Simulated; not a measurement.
{"what": "Modifying a surface, as before an etch: added O, on bare diamond(100), with symmetric dimers (2×1)", "coverage": "24 O atoms in the cell, which is 23.7 per nm², or 3/2 for each (1×1) cell of the unreconstructed face", "series": "The coverage changes, through 1, 4, 8, 16 and 24 in the cell.", "method": "Plane-wave PAW DFT in our DFT code, with a smooth cutoff centred on 570 eV, a Γ-centred 3×3 mesh, a dipole correction, and Gaussian smearing of 0.02 eV, extrapolated to zero. Slabs and gases were relaxed in r²SCAN+rVV10. RPBE, rev-vdW-DF2 and HSE06 are single points on the r²SCAN+rVV10 structures and lattice, and of those only rev-vdW-DF2 has dispersion. The cell keeps the untreated lattice, so a modified layer can be strained. Energies have no zero-point, thermal or spin–orbit terms, and none is a barrier. Each slab's energy had a search for lower electronic states, spin-polarised ones included (a lighter one in HSE06). Each gas is the lowest of a few shapes, in each functional's own lowest spin, which needn't be the measured ground state.", "starting_surface": "C₁₂₈H₁₆, over 101.2 Å². The slab was cut from the bulk crystal, with 8 atomic layers and a back of H-ended dimers. The lowest 3 layers and their H are held. In r²SCAN+rVV10 this slab is slightly lower with weak magnetic moments, which may be an artefact of the functional.", "search": "Basin hopping with short anneals, on the learned potentials PET-MAD-XS and PET-MAD-S (1.6), which have no spin, tried 19,887 structures, with the added atoms on the surface, in its bonds and beneath it. From the lowest, 200 more were tried on another learned potential. The lowest structures at a lower coverage (repeated at other sites) were also tried here, first on a learned potential. The surface's own atoms could move, but none was added or lost. A structure didn't count if a molecule had come off, if two like added atoms had bonded, if one lay among the held atoms, or if it stood over 6 Å above the starting top. DFT calculated 11 of them and relaxed 1, with PET-MAD-S choosing the optimiser's steps. The lowest in this cell needn't be the real surface's form, nor one that it can reach.", "known_errors": "This kind's check against measurements passed for structures, and missed for energies and levels. In r²SCAN+rVV10, 25 bond lengths of adatoms on metals, Si and Ge were off by a mean 1.3% (0.03 Å), and the commonest site was right in all 30 layers, though for I on Ni(100) the lowest structure was a rebuilt one, and not the measured overlayer. It overbound H, O, Cl and I on metals by a mean 12% of the bond to the free atom (0.41 eV in 14 cases, against a mark of 8%), and by 28% in the four with a halogen. On those 14, rev-vdW-DF2 erred by 12% and RPBE by 5%. They take the lowest calculated coverage, which can be below the measured one. In r²SCAN+rVV10, eight changes of a work function, ionisation energy or electron affinity were off by a mean 38% (0.51 eV, against a mark of 25%), and 11 of 12 measured signs were right. The largest error was 87% (2.6 eV), for O on diamond, where the search found a rebuilt layer that the real surface needn't have. No binding energy was checked on a semiconductor. Against nine measured enthalpies of reactions among main-group gases, the bare electronic energies were off by a mean 2% (0.16 eV) in r²SCAN+rVV10, 8% in RPBE, 5% in rev-vdW-DF2 and 2% in HSE06. Against four of tungsten's fluorides, which also lack spin–orbit coupling, r²SCAN+rVV10 overbound by a mean 7% (0.9 eV). Removal energies haven't been checked against measurements, and aren't etch rates. They can jump by several eV between coverages, with how well the hole heals. Of about 1,600 whose remaining atoms another calculation also reached, a fifth were over 10% lower with the rest in its lowest known form. RPBE's removal energies can be far below the others'. In one test each on Si, TiN and HfO₂, relaxing the slabs in RPBE at its own volume raised them by 1, 5 and 19% (up to 0.65 eV), which closed under a fifth of that difference. A second search, twice as hard and from another seed, ended over 0.05 eV a cell above or below the first in 3 of 78 plain overlayers, and in 33 of 76 rebuilt layers. Those 33 differed by a median 3% of the mean reaction energy (0.04 eV), and four by over 10%. On the same structures and one k-point, VASP differed from our DFT code by a mean 0.7% in both 173 reaction energies (0.01 eV) and 100 removal energies (0.03 eV). Lower structures can still have been missed. A rebuilt layer's shift of levels depends on the structure that its search ended in, which all the methods share. In 76 such layers a second search moved it by a mean 22% (0.24 eV) in r²SCAN+rVV10, and by up to 2 eV, with a change of sign. It moved 78 plain overlayers' shifts by a mean 4%, and seven of those by 0.05 to 0.5 eV.", "lowest_structure_in_r²SCAN+rVV10": "Back bonds broken in the cell: 20. Added atoms that lie beneath a neighbour: 4. Atoms other than H, N, O, S and halogens that lie over 1.2 Å from the starting places that they best match: 4 C (up to 3.9 Å; 4 lifted by over 1.5 Å, and at most 2.5). New bonds among the surface's own atoms: 4 C–C.", "reaction_energies_eV (negative is downhill)": [{"reaction": "1/2 O₂(g) → O(surface)", "mean_from_the_starting_surface": {"r²SCAN+rVV10": -2.57, "RPBE": -2.11, "rev-vdW-DF2": -2.48, "HSE06": -2.45}, "methods_on_its_sign": "they agree", "mean_from_16_to_24_in_the_cell": {"r²SCAN+rVV10": -1.68, "RPBE": -1.26, "rev-vdW-DF2": -1.59, "HSE06": -1.63}}, {"reaction": "O(g) → O(surface)", "mean_from_the_starting_surface": {"r²SCAN+rVV10": -5.4, "RPBE": -5.0, "rev-vdW-DF2": -5.56, "HSE06": -5.16}, "methods_on_its_sign": "they agree"}, {"reaction": "H₂O(g) → O(surface) + H₂(g)", "mean_from_the_starting_surface": {"r²SCAN+rVV10": -0.08, "RPBE": 0.26, "rev-vdW-DF2": -0.06, "HSE06": 0.17}, "methods_on_its_sign": "they disagree, though the two with dispersion agree"}], "taking_off_an_atom": {"about": "The energy to take one atom of the surface into the gas, alone or with ligands from within 5 Å. PET-MAD-S ranked up to 12 unlike atoms that have enough within that reach, mostly with only their own and the nearest others, and DFT relaxed what the easiest of those left behind. That had no further search, so each value is an upper bound on its reaction's energy in this cell. A lone atom was taken from a modified site. Bonds and moves are net changes, since a like atom can drop into the hole. Only these products were tried.", "from_this_surface": [{"leaves_as": "CO(g)", "its_unpaired_electrons_in_r²SCAN+rVV10": 0, "energy_eV": {"r²SCAN+rVV10": 3.03, "RPBE": 1.57, "rev-vdW-DF2": 2.71, "HSE06": 2.8}, "methods_on_the_sign": "they agree", "bonds_cut": {"C–C": 2}, "its_ligands": "It had 1 of its 1 ligand already.", "atoms_tried": 5, "largest_move_of_the_rest_Å": 0.14}, {"leaves_as": "CO₂(g)", "its_unpaired_electrons_in_r²SCAN+rVV10": 0, "energy_eV": {"r²SCAN+rVV10": 1.19, "RPBE": 0.1, "rev-vdW-DF2": 1.02, "HSE06": 0.82}, "methods_on_the_sign": "they agree", "bonds_cut": {"C–O": 2}, "net_bonds_gained_by_the_rest": {"C–O": 1}, "its_ligands": "It had 2 of its 2 ligands already.", "atoms_tried": 5, "largest_move_of_the_rest_Å": 1.12}], "from_the_starting_surface": [{"leaves_as": "C(g)", "its_unpaired_electrons_in_r²SCAN+rVV10": 2, "energy_eV": {"r²SCAN+rVV10": 9.87, "RPBE": 9.75, "rev-vdW-DF2": 10.45, "HSE06": 10.34}, "methods_on_the_sign": "they agree", "bonds_cut": {"C–C": 3}, "atoms_tried": 3, "largest_move_of_the_rest_Å": 0.55, "doubts": ["Some of these results are doubtful; see the notes after them."], "notes_on_the_results": {"doubts": ["In r²SCAN+rVV10 the program warned of: unconfirmed state.", "In RPBE the program warned of: unconfirmed state.", "In rev-vdW-DF2 the program warned of: unconfirmed state."]}}]}, "the_modified_layer": {"about": "All in r²SCAN+rVV10, as means over each group. For the surface's own atoms, two numbers are the values before and after the modification. Bonds are judged by distance. A back bond joins two of the starting surface's atoms, other than H and terminal groups, and counts as broken once it's 25% longer or another atom has gone into it. ICOHP (more negative for a stronger covalent bond, and not a bond energy) and the bond order ICOBI come from our DFT code's own, still provisional projection, and compare only between bonds of the same elements. Bader's charges are left out where their basins are in doubt. Löwdin's depend on the projection, and show only trends.", "added_atoms": [{"atoms": "12 O, bonded to 2 C", "height_over_those_Å": 0.51, "Bader_charge_e": -1.1, "Löwdin_charge_e": -0.28, "O–C": {"length_Å": 1.386, "ICOHP_eV": -13.06, "ICOBI": 0.96}}, {"atoms": "8 O, bonded to 1 C", "height_over_those_Å": 1.13, "Bader_charge_e": -1.13, "Löwdin_charge_e": -0.28, "O–C": {"length_Å": 1.182, "ICOHP_eV": -23.12, "ICOBI": 1.9}}, {"atoms": "4 O, bonded to 2 C, with at least one of those over 0.6 Å above it", "height_over_those_Å": -0.01, "Bader_charge_e": -1.09, "Löwdin_charge_e": -0.28, "O–C": {"length_Å": 1.38, "ICOHP_eV": -13.13, "ICOBI": 0.97}}], "lowest_and_highest_added_atom_over_the_starting_top_Å": [0.5, 3.53], "mean_distance_to_the_nearest_like_added_atom_Å": {"O": 2.29}, "the_surface's_atoms": [{"atoms": "16 C, bonded to 1 O of the added atoms", "rise_Å": 0.03, "Bader_charge_e": [0.0, 0.71], "change_of_Löwdin_charge_e": 0.23, "size_of_the_Hirshfeld_moment_μB": [0.13, 0], "back_bonds_an_atom": {"before": 3.5, "kept": 2.2, "broken": 1.2, "new": {"C": 0.5}}, "kept_back_bonds": {"to": "C", "length_Å": [1.52, 1.542], "ICOHP_eV": [-11.26, -10.74], "ICOBI": [1.023, 0.93]}}, {"atoms": "4 C, bonded to 3 O of the added atoms", "rise_Å": 0.78, "Bader_charge_e": [-0.04, 1.62], "change_of_Löwdin_charge_e": 0.59, "size_of_the_Hirshfeld_moment_μB": [0.26, 0], "back_bonds_an_atom": {"before": 3.0, "kept": 1.0, "broken": 2.0}, "kept_back_bonds": {"to": "C", "length_Å": [1.396, 1.582], "ICOHP_eV": [-15.52, -9.86], "ICOBI": [1.591, 0.872]}}, {"atoms": "4 lifted C, bonded to 3 O of the added atoms", "rise_Å": 2.45, "Bader_charge_e": [-0.04, 2.29], "change_of_Löwdin_charge_e": 0.78, "size_of_the_Hirshfeld_moment_μB": [0.26, 0], "back_bonds_an_atom": {"before": 3.0, "kept": 0.0, "broken": 3.0}}], "broken_back_bonds_in_the_cell": 20, "the_cell's_net_and_summed_absolute_moments_μB": {"before": [0.0, 4.2]}}, "levels_eV": {"about": "The edges are the highest filled and lowest empty levels on the mesh, from the vacuum over the top face. The whole slab's are often states of its untreated back. They are a thin slab's, which may be surface states, and aren't the bulk's ionisation energy or electron affinity.", "edges": {"r²SCAN+rVV10": {"before": {"whole_slab": [-5.97, -4.09]}, "after": {"whole_slab": [-9.29, -6.4]}}, "HSE06": {"before": {"whole_slab": [-6.35, -3.8]}, "after": {"whole_slab": [-10.12, -6.73]}}}, "rise_of_the_vacuum_level_over_the_held_atoms'_potential": {"r²SCAN+rVV10": 3.34, "RPBE": 3.13, "rev-vdW-DF2": 3.13, "HSE06": 3.49}}, "other_structures": {"others_that_r²SCAN+rVV10_relaxed_to_within_0.01_to_0.2_eV_a_cell": 0}, "structure": {"about": "Relaxed in r²SCAN+rVV10, in Cartesian Å, and without its 64 deepest atoms.", "cell": [[10.062, 0.0, 0.0], [0.0, 10.062, 0.0], [0.0, 0.0, 27.0]], "added": ["O 2.50 6.02 12.56", "O 5.05 0.99 12.56", "O 10.04 0.99 12.56", "O 7.57 6.02 12.56", "O 10.06 2.78 11.16", "O 5.03 2.78 11.16", "O 2.51 7.81 11.16", "O 7.55 7.81 11.16", "O 5.03 6.47 10.36", "O 2.52 1.43 10.36", "O 7.55 1.44 10.36", "O 0.00 6.47 10.36", "O 2.51 5.74 10.32", "O 5.03 0.71 10.32", "O 10.06 0.71 10.32", "O 7.55 5.74 10.32", "O 3.88 3.73 9.53", "O 1.15 3.73 9.53", "O 6.40 8.76 9.53", "O 3.67 8.76 9.53", "O 8.91 3.73 9.53", "O 6.18 3.73 9.53", "O 1.37 8.76 9.53", "O 8.70 8.76 9.53"], "others": ["C 2.51 6.47 11.48", "C 5.04 1.44 11.48", "C 10.05 1.44 11.48", "C 7.56 6.47 11.48", "C 5.03 2.97 9.81", "C 0.00 2.97 9.81", "C 2.52 8.00 9.81", "C 7.55 8.00 9.81", "C 2.52 6.55 9.19", "C 5.03 1.52 9.19", "C 7.55 6.55 9.19", "C 0.00 1.52 9.19", "C 5.03 6.33 9.17", "C 2.52 1.30 9.17", "C 7.55 1.30 9.17", "C 0.00 6.33 9.17", "C 3.76 6.33 8.32", "C 6.30 6.33 8.32", "C 3.78 1.30 8.32", "C 1.25 1.30 8.32", "C 6.28 1.30 8.32", "C 1.27 6.33 8.32", "C 8.81 1.30 8.32", "C 8.80 6.33 8.32", "C 1.66 3.77 8.25", "C 3.37 3.77 8.25", "C 5.89 8.81 8.25", "C 4.17 8.81 8.25", "C 6.69 3.77 8.25", "C 8.41 3.77 8.25", "C 9.20 8.81 8.25", "C 0.86 8.81 8.25", "C 3.73 5.04 7.44", "C 1.31 5.04 7.44", "C 3.82 0.01 7.44", "C 6.24 0.01 7.44", "C 6.34 5.04 7.44", "C 8.76 5.04 7.44", "C 1.21 0.01 7.44", "C 8.85 0.01 7.44", "C 1.31 2.55 7.39", "C 3.73 2.55 7.39", "C 6.24 7.58 7.39", "C 3.82 7.58 7.39", "C 6.34 2.55 7.39", "C 8.76 2.55 7.39", "C 8.85 7.58 7.39", "C 1.21 7.58 7.39", "C 5.03 5.01 6.57", "C 0.00 5.02 6.57", "C 2.52 10.05 6.57", "C 7.55 10.05 6.57", "C 5.03 2.58 6.53", "C 0.00 2.58 6.53", "C 7.55 7.61 6.53", "C 2.52 7.61 6.53", "C 2.52 5.07 6.50", "C 5.03 0.04 6.50", "C 7.55 5.07 6.50", "C 0.00 0.04 6.50", "C 2.52 2.52 6.46", "C 5.03 7.55 6.46", "C 7.55 2.52 6.46", "C 0.00 7.55 6.46", "C 5.03 6.28 5.68", "C 7.55 6.32 5.68", "C 2.52 6.32 5.68", "C 5.03 1.29 5.68", "C 0.00 1.29 5.68", "C 0.00 6.28 5.68", "C 2.52 1.25 5.68", "C 7.55 1.25 5.68", "C 5.03 3.81 5.59", "C 0.00 3.81 5.59", "C 7.55 8.84 5.59", "C 2.52 8.84 5.59", "C 2.52 3.81 5.55", "C 7.55 3.81 5.55", "C 5.03 8.84 5.55", "C 0.00 8.84 5.55"]}, "run_times": ["r²SCAN+rVV10 relaxation of the starting surface in our DFT code, with other functionals' single points (144 atoms): 2,129 s on 16 vCPUs (AMD EPYC).", "r²SCAN+rVV10 relaxations of a gas in our DFT code, with other functionals' single points, 7 runs (1 to 3 atoms): 29 to 800 s each on 8 vCPUs (AMD EPYC).", "relaxations with the treatment undone, on the learned potential PET-MAD-S (1.6): 31 s on 16 vCPUs (Intel Xeon 6975P-C).", "r²SCAN+rVV10 relaxations of the surfaces that products leave behind, in our DFT code, with other functionals' single points, 2 runs (143 to 166 atoms): 2,890 to 4,683 s each on 16 vCPUs (AMD EPYC).", "HSE06 single points in our DFT code, from r²SCAN+rVV10's states (143 atoms): 88 s on one H200.", "basin hopping on the learned potentials PET-MAD-XS and PET-MAD-S (1.6), 2 runs (168 atoms): 5,225 to 9,105 s each on 16 vCPUs (AMD EPYC).", "random changes to structures, with no calculation: 13 s on 4 vCPUs (AMD EPYC).", "relaxations with a learned potential, and not DFT, 3 runs (168 atoms): 1 to 19 s each on one shared H100.", "r²SCAN+rVV10 relaxations of a coverage's candidates in our DFT code, with other functionals' single points (168 atoms): 2,585 s on 16 vCPUs (AMD EPYC).", "HSE06 single points in our DFT code, from r²SCAN+rVV10's states (168 atoms): 112 s on one H100."]}